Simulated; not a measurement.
{"formula": "RbLi2TaSe4", "space_group": "Ama2", "property": "spin–orbit splittings at the band edges", "method": {"name": "r²SCAN with spin–orbit coupling", "program": "dft", "known_error": "In our tests on 11 semiconductors with no atom heavier than tellurium, r²SCAN's split-off energies were typically 5% under the measured ones (in Carrier and Wei, arXiv:cond-mat/0403409), while its gaps are usually too narrow, and its spin splittings have had only one test against measurement (Sakano et al., arXiv:1205.3005)."}, "notes": ["The bands, and so the gap, were made self-consistent with spin–orbit coupling, with no atom moved.", "Coordinates of k are in the reciprocal axes of the conventional cell.", "The remaining notes are on the crystal's structure and ground state.", "The gap in r²SCAN+rVV10 is typically 20 to 30% too narrow, by our tests."], "caution": "Some of these results are doubtful; see the notes after them.", "structure": {"cell": {"a": 7.812, "b": 19.705, "c": 6.093}, "sites": [["Rb", "4b", 0.25, 0.1827, 0], ["Li", "4a", 0, 0, 0.3081], ["Li", "4b", 0.25, 0.392, 0.2482], ["Ta", "4b", 0.25, 0.3811, 0.7485], ["Se", "4b", 0.25, 0.2878, 0.502], ["Se", "4b", 0.25, 0.4849, 0.5388], ["Se", "8c", 0.0012, 0.3809, 0.9788]], "relaxed_in": "r²SCAN+rVV10", "starting_structure": "a guess, made by putting other elements into another crystal's structure, and relaxing or resizing it with learned potentials"}, "values": {"r²SCAN_gap_without_the_coupling_eV": 2.43, "r²SCAN_gap_with_the_coupling_eV": 2.4, "valence_top_at": "zone-boundary point k = (0, 1, 0)", "conduction_bottom_at": "near k = (0, 0.33, 0)", "valence_spin_splitting_meV": 0, "valence_spin_splitting_coefficient_α_eV_Å": 0.05, "conduction_spin_splitting_meV": 43, "conduction_spin_splitting_coefficient_α_eV_Å": 0.22}, "ground_state": {"method": "r²SCAN+rVV10", "program": "dft", "energy_above_hull_meV_per_atom": 21, "magnetic_order": "none"}, "notes_on_the_results": {"notes": ["Without the coupling, the conduction edge at Γ has three levels within 162 meV. With it, the second pair of levels there lies 68 meV higher than the first, and the third 177 meV higher. The closest fit to one threefold level has a split-off energy of 72 meV, with the reverse of the coupling's sign in p orbitals. That doesn't count as a value, since unrelated levels can fit an energy so far under their spread by chance.", "Without the coupling, the valence edge isn't a threefold level that lies clear of the other bands, so it gets no split-off energy.", "Spins at the valence edge: the band's two branches lie within 1 meV of each other. Near the zone-boundary point k = (0, 1, 0) they part by 2αk, with a linear coefficient α of 0.05 eV Å along [0 1 0], under 0.05 along [1 0 0], and next to nothing at right angles to both. The spins mix Rashba's pattern with Dresselhaus's. Their component along any one axis makes up at most 89% of their squared length, with each direction of k weighted by its splitting squared. Rashba's pattern makes up 81% of the spins' squared length, with the same weights.", "Spins at the conduction edge: the band's two branches lie 43 meV apart. The edge lies 0.106 Å⁻¹ from Γ, where time reversal makes them meet, and 14 meV lower than the band there. Near Γ they part by 2αk, with a linear coefficient α of 0.22 eV Å across [0 0 1] and next to nothing along it. The spins turn the opposite way to k as k goes round the point, in Dresselhaus's pattern. Their component along any one axis makes up at most 63% of their squared length, with each direction of k weighted by its splitting squared. But the spin–orbit field that splits the branches keeps less to one axis than the spins do, since they follow it more fully along some axes than along others. The field's share, which is the largest α² over the sum of α² along α's three principal axes, is 56%, and counts as the overall share. Rashba's pattern makes up 2% of the spins' squared length, with the same weights."]}, "run_times": {"this_property": ["r²SCAN single point, 2 runs (16 atoms): 15 s (24 k-points) and 53 s (96 k-points) on 4 vCPUs (Intel Xeon).", "r²SCAN single point with band energies (16 atoms, 24 k-points, bands at 49 k-points): 16 s on 16 vCPUs (Intel Xeon).", "r²SCAN single point with band energies (16 atoms, 24 k-points, bands at 8 k-points): 38 s on 4 vCPUs (Intel Xeon).", "r²SCAN+SOC single point with band energies (16 atoms, 24 k-points, with a search for the band edges over many further k-points): 3.0 min on 16 vCPUs (Intel Xeon).", "Together these used 59 vCPU-minutes."]}}